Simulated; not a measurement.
{"formula": "C18H28N2O9", "space_group": "C2", "property": "spin–orbit splittings at the band edges", "method": {"name": "r²SCAN with spin–orbit coupling", "program": "dft", "known_error": "In our tests on 11 semiconductors with no atom heavier than tellurium, r²SCAN's split-off energies were typically 5% under the measured ones (in Carrier and Wei, arXiv:cond-mat/0403409), while its gaps are usually too narrow, and its spin splittings have had only one test against measurement (Sakano et al., arXiv:1205.3005)."}, "notes": ["The bands, and so the gap, were made self-consistent with spin–orbit coupling, with no atom moved.", "Coordinates of k are in the reciprocal axes of the conventional cell.", "The remaining notes are on the crystal's structure and ground state.", "In a crystal of molecules, the gap in r²SCAN+rVV10 was typically 35 to 45% narrower than by G₀W₀ in our tests."], "values": {"r²SCAN_gap_without_the_coupling_eV": 4.54, "r²SCAN_gap_with_the_coupling_eV": 4.54, "valence_top_at": "zone-boundary point k = (1, 0, −0.5)", "conduction_bottom_at": "near k = (0.33, 0, −0.33)", "valence_spin_splitting_meV": 0, "valence_spin_splitting_coefficient_α_eV_Å": "under 0.05", "conduction_spin_splitting_meV": 0}, "structure": {"cell": {"a": 9.983, "b": 7.096, "c": 13.832, "beta": 92.54}, "sites": [["C", "4c", 0.1153, 0, 0.3981], ["C", "4c", 0.1229, 0.652, 0.1385], ["C", "4c", 0.1181, 0.4484, 0.6441], ["C", "4c", 0.1524, 0.8469, 0.3426], ["C", "4c", 0.1551, 0.6011, 0.5881], ["C", "4c", 0.1736, 0.157, 0.742], ["C", "4c", 0.2114, 0.1281, 0.433], ["C", "4c", 0.2138, 0.3195, 0.6795], ["C", "4c", 0.2252, 0.1741, 0.8478], ["H", "4c", 0.0109, 0.0196, 0.4142], ["H", "4c", 0.0138, 0.4287, 0.6612], ["H", "4c", 0.0437, 0.0393, 0.046], ["H", "4c", 0.0643, 0.1466, 0.7416], ["H", "4c", 0.0763, 0.7484, 0.3159], ["H", "4c", 0.0844, 0.3882, 0.8769], ["H", "4c", 0.0798, 0.6999, 0.5609], ["H", "4c", 0.0989, 0.7611, 0.9134], ["H", "4c", 0.1789, 0.3179, 0.1614], ["H", "4c", 0.179, 0.064, 0.89], ["H", "4c", 0.1829, 0.2477, 0.4764], ["H", "4c", 0.2062, 0.3525, 0.9625], ["H", "4c", 0.2105, 0.0229, 0.7145], ["H", "4c", 0.2385, 0.4666, 0.8605], ["O", "2a", 0, 0.1252, 0], ["O", "4c", 0.0553, 0.7941, 0.1133], ["O", "4c", 0.0765, 0.4901, 0.1543], ["O", "4c", 0.1967, 0.743, 0.9325], ["O", "4c", 0.2468, 0.2135, 0.1613], ["N", "4c", 0.1852, 0.3566, 0.8891]], "relaxed_in": "r²SCAN+rVV10", "starting_structure": "a measured one from the Crystallography Open Database"}, "ground_state": {"method": "r²SCAN+rVV10", "program": "dft", "energy_above_hull_meV_per_atom": 223, "magnetic_order": "none"}, "notes_on_the_results": {"notes": ["Without the coupling, neither edge is a threefold level that lies clear of the other bands, so no split-off energy is given.", "Spins at the valence edge: the band's two branches lie within 1 meV of each other. Near the zone-boundary point k = (1, 0, −0.5) they have no splitting that is linear in k, or one with a coefficient under 0.05 eV Å.", "Spins at the conduction edge: the band's two branches lie within 1 meV of each other. The edge is a valley away from the k-points at which time reversal makes them meet, so it has no linear coefficient."]}, "run_times": {"this_property": ["r²SCAN single point, 2 runs (57 atoms): 7 s (24 k-points) and 17 s (96 k-points) on 16 vCPUs (AMD EPYC).", "r²SCAN single point with band energies, 2 runs (57 atoms, 24 k-points): 24 s (bands at 34 k-points) and 25 s (bands at 51 k-points) on 16 vCPUs.", "r²SCAN+SOC single point with band energies (57 atoms, 24 k-points, with a search for the band edges over many further k-points): 3.3 min on 16 vCPUs (Intel Xeon).", "Together these used 73 vCPU-minutes."]}}